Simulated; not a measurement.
{"title": "Diffusion of B through CoAl, as an interstitial", "series": ["B in intermetallic compounds, between the sites", "Light impurities in CoAl, between the sites"], "method": "Plane-wave PAW DFT in VASP 6.6.1, in a neutral periodic cell of the ideal crystal, of fixed size, with no spin–orbit coupling. The supercells have no spin, though PBEsol tested the guest's main structures for a moment. The learned potentials PET-MAD-S 1.6 and PET-OMat-S 1.0 proposed structures and shaped the optimiser's steps, and give none of the values. r²SCAN relaxed them with quicker settings: a coarse 2×2×2 k-mesh, a smearing of 0.2 eV, a cutoff of 400 eV, and softer PAW datasets, some with fewer semicore shells. Those also gave the guest's force constants, by central differences with the host held still. Its final energies are single points at 500 eV, with the recommended or harder datasets, on a 5×5×5 mesh in the coarse mesh's density (Harris's energy), extrapolated from a smearing of 0.1 eV to none. For those each structure was given any symmetry that it had within 0.1 Å, and stretched to those datasets' lattice, which was relaxed at 800 eV. r²SCAN+rVV10, PBEsol and RPBE gave single points at those structures on the coarse mesh, stretched to each one's own lattice (for r²SCAN+rVV10 only to first order, by the pressure), and take r²SCAN's correction for the mesh and its force constants. Each relaxed its own gases and elements.", "search": "Between them the potentials found 10 forms and tried 57 paths. r²SCAN's runs on those that could matter numbered 3 for single points, 1 for relaxations and 1 for searches for saddles. Each new saddle that converged was followed down to its ends. Twenty random cases were searched again, harder and from another seed but with the same potentials. They gave no path that was over 0.02 eV (1%) lower. The guest may push out a host atom that stays near, but the crystal has no other defect. In a real film, grain boundaries are often much faster than the lattice.", "definitions": "A migration barrier is the highest saddle of the lowest path found on which the guest can travel without end in those directions, over its lowest form. Directions are on the conventional cell's three axes. The diffusivity is a lone interstitial's, from harmonic transition-state theory for each hop found, summed over the crystal's network of them. It counts only the guest's own vibrations, and leaves out the host's, tunnelling, recrossing, expansion, melting and changes of phase. The theory fails where a barrier is under a few kT, and an error of 0.1 eV is 0.75 decades at 400 °C. The activation energy and D₀ are those of the tangent to ln D against 1/kT. The permeability is the interstitials' steady flux times a film's thickness, with 1 bar of each named gas on one side and no guest on the other. It assumes a dilute solution, surfaces in equilibrium with the gases, and that no compound of the guest forms, so under a reactive gas it's only a coefficient, to be scaled down to the guest's real activity. A relaxation volume is the defect's swelling of the crystal at a fixed shape: the rise in the cell's pressure times its volume, over the bulk modulus for an even scaling of the perfect crystal. A free crystal's can differ much where the crystal is anisotropic or its atoms shift under pressure, and a small one even in sign. The strain energy is roughly what the even swelling would release, and hasn't been taken off.", "known_errors": "The main method was set against measurements of B, C, N or O in compounds: 1 of its activation energies was off by 8% (0.17 eV too high). That had too few cases for a verdict. Any other quantity here is unchecked. In tests, a still finer mesh moved barriers by up to 0.04 eV (3%) in eight cases, harder datasets at 600 eV by up to 0.01 eV (1%) in six, and a self-consistent density by as much in five. The fine mesh's own correction can be 0.2 eV (about 10%), so the path that the coarse one chose may not be quite the lowest. The cell's size wasn't tested. Relaxation volumes come from the coarse mesh, and were up to 12% off for five interstitials, and probably about 20% for copper's vacancy, though one doubtful test gave 50%. A hop that seemed to lie well under the highest had only one single point, which can miss its top.", "doubts": ["In tests with spin in another program, r²SCAN gave this crystal moments, alone or around a vacancy, which are probably an error of that functional. These runs leave them out."], "host": {"name": "CoAl", "structure": "CsCl type", "space_group": "Pm-3m (221)", "r²SCAN lattice constants, Å": [2.822, 2.822, 2.822], "r²SCAN bulk modulus, under a uniform stretch with no relaxation, GPa": 198, "supercell": "108 sites, about 12 Å or more from their images", "formation energy, eV per atom": {"r²SCAN": -0.57, "r²SCAN+rVV10": -0.56, "PBEsol": -0.63, "RPBE": -0.58}, "r²SCAN mean Bader charges, e": {"Co": -2.05, "Al": 2.05}}, "traps": "In r²SCAN, the Al vacancy binds this guest by 4.44 eV. In r²SCAN, the Co vacancy binds this guest by 1.46 eV. With vacancies in equilibrium, r²SCAN has at most about 10^-10 of the guests as interstitials at 400 °C. So a measured diffusivity would be that much lower, unless the guest moves faster with vacancies, which wasn't calculated. Such traps lower the effective diffusivity, but not the steady permeation by interstitials.", "values": {"migration barrier in all three dimensions, eV": {"static": {"r²SCAN": 0.85, "r²SCAN+rVV10": 0.85, "PBEsol": 0.61, "RPBE": 0.64}, "with zero-point energies": {"r²SCAN": 0.81, "r²SCAN+rVV10": 0.81, "PBEsol": 0.57, "RPBE": 0.59}}, "agreement": "r²SCAN, r²SCAN+rVV10, PBEsol and RPBE put the lowest static barrier from 0.61 to 0.85 eV, a spread of 28% of r²SCAN's value.", "diffusivity": {"log₁₀ D, with D in m²/s": {"100 °C": {"r²SCAN": -17.7, "r²SCAN+rVV10": -17.7, "PBEsol": -14.5, "RPBE": -14.8}, "400 °C": {"r²SCAN": -12.6, "r²SCAN+rVV10": -12.7, "PBEsol": -10.9, "RPBE": -11.0}, "800 °C": {"r²SCAN": -10.3, "r²SCAN+rVV10": -10.3, "PBEsol": -9.2, "RPBE": -9.3}}, "activation energy at 400 °C, eV": {"r²SCAN": 0.84, "r²SCAN+rVV10": 0.84, "PBEsol": 0.6, "RPBE": 0.62}, "log₁₀ D₀ at 400 °C, with D₀ in m²/s": {"r²SCAN": -6.3, "r²SCAN+rVV10": -6.3, "PBEsol": -6.3, "RPBE": -6.3}}, "log₁₀ of the permeability, in atoms m⁻¹ s⁻¹": {"under B₂H₆ and H₂": {"100 °C": {"r²SCAN": -29.5, "r²SCAN+rVV10": -28.8, "PBEsol": -22.2, "RPBE": -20.8}, "400 °C": {"r²SCAN": -4.0, "r²SCAN+rVV10": -3.6, "PBEsol": 0.0, "RPBE": 0.8}, "800 °C": {"r²SCAN": 7.9, "r²SCAN+rVV10": 8.2, "PBEsol": 10.4, "RPBE": 10.9}}}}, "the lowest form, in r²SCAN": {"form": "The guest lies 1.41 Å from the nearest site, which is one of Co.", "guest's nearest atoms' distances, Å": {"Co": [1.72, 1.72], "Al": [2.1, 2.1, 2.1, 2.1]}, "guest's Bader charge, e": -1.36, "guest's Bader volume, Å³": 11.0, "quanta of the guest's vibrations, meV": [75, 75, 129], "relaxation volume, Å³": 12.5, "strain energy of the fixed cell, eV": 0.08, "atoms around the guest (x y z from it, Å)": "Co 0.00 0.00 1.72; Co 0.00 0.00 -1.72; Al -1.49 -1.49 0.00; Al 1.49 1.49 0.00; Al -1.49 1.49 0.00; Al 1.49 -1.49 0.00; Co -2.81 0.00 -1.44; Co 0.00 -2.81 -1.44; Co -2.81 0.00 1.44; Co 0.00 -2.81 1.44; Co 0.00 2.81 -1.44; Co 2.81 0.00 -1.44; Co 0.00 2.81 1.44; Co 2.81 0.00 1.44"}, "the highest saddle for travel in all three dimensions, in r²SCAN": {"on a hop in which": "the guest moves 1.41 Å", "form": "The guest lies 1.49 Å from the nearest site, which is one of Al.", "guest's nearest atoms' distances, Å": {"Co": [1.82, 1.82, 2.15, 2.15], "Al": [1.94, 1.94]}, "guest's Bader charge, e": -1.21, "guest's Bader volume, Å³": 9.9, "quanta of the guest's vibrations across the path, meV": [86, 110], "relaxation volume, Å³": 13.1, "strain energy of the fixed cell, eV": 0.09, "atoms around the guest (x y z from it, Å)": "Co -0.94 0.00 1.56; Co -0.94 0.00 -1.56; Al 0.57 1.85 0.00; Al 0.57 -1.85 0.00; Co 1.70 0.00 -1.32; Co 1.70 0.00 1.32; Al -2.29 -1.40 0.00; Al -2.29 1.40 0.00; Al 0.47 -1.44 2.85; Al 0.47 1.44 -2.85; Al 0.47 -1.44 -2.85; Al 0.47 1.44 2.85; Co -0.96 -2.87 -1.44; Co -0.96 -2.87 1.44; Co -0.96 2.87 -1.44; Co -0.96 2.87 1.44"}, "path": {"about": "These hops can be repeated without end, with any steps between forms that differ by under 0.35 Å, which are taken to have no barrier and aren't listed. Energies here are r²SCAN's with the quicker settings, which can be 0.1 eV or more off, over form A, which is the lowest. A form with no energy wasn't fully relaxed in DFT, and its shape may be a learned potential's.", "forms": {"A": {"energy, eV": 0.0, "form": "The guest lies 1.41 Å from the nearest site, which is one of Co.", "guest's nearest atoms' distances, Å": {"Co": [1.72, 1.72], "Al": [2.1, 2.1, 2.1, 2.1]}}, "B": {"energy, eV": null, "form": "The guest lies 1.41 Å from the nearest site, which is one of Al.", "guest's nearest atoms' distances, Å": {"Al": [1.9, 1.9], "Co": [1.91, 1.91, 1.91, 1.91]}}}, "hops": [{"from": "A", "to": "B", "in which": "the guest moves 1.41 Å", "top, eV": 0.81}, {"from": "B", "to": "A", "in which": "the guest moves 1.41 Å", "top, eV": 0.81}]}, "run_times": ["a perfect crystal, relaxed in r²SCAN in VASP, 5 runs (1 to 12 atoms): 50 to 417 s each on 32 vCPUs (AMD EPYC, Intel Xeon).", "a perfect crystal, relaxed in PBEsol in VASP, 4 runs (1 to 12 atoms): 21 to 209 s each on 32 vCPUs (AMD EPYC, Intel Xeon).", "a perfect crystal, relaxed in RPBE in VASP, 4 runs (1 to 12 atoms): 27 to 324 s each on 32 vCPUs (AMD EPYC).", "a perfect crystal, relaxed in r²SCAN+rVV10 in VASP, 4 runs (1 to 12 atoms): 52 to 400 s each on 32 vCPUs (AMD EPYC, Intel Xeon).", "a reference gas, relaxed in r²SCAN in VASP, with its vibrations, 2 runs (2 to 8 atoms): 197 to 926 s each on 16 vCPUs (AMD EPYC).", "a reference gas, relaxed in PBEsol in VASP, with its vibrations, 2 runs (2 to 8 atoms): 195 to 347 s each on 16 vCPUs (AMD EPYC).", "a reference gas, relaxed in RPBE in VASP, with its vibrations, 2 runs (2 to 8 atoms): 90 to 338 s each on 16 vCPUs (AMD EPYC).", "a reference gas, relaxed in r²SCAN+rVV10 in VASP, with its vibrations, 2 runs (2 to 8 atoms): 550 to 2,376 s each on 16 vCPUs (AMD EPYC).", "single points in r²SCAN and r²SCAN+rVV10 in VASP, with Bader charges by critic2, and r²SCAN's levels on the fine mesh, 3 runs (108 to 109 atoms): 1,360 to 3,441 s each on 32 vCPUs (AMD EPYC, Intel Xeon).", "a PBEsol single point in VASP, on the coarse mesh, 3 runs (108 to 109 atoms): 536 to 718 s each on 16 vCPUs (AMD EPYC).", "a RPBE single point in VASP, on the coarse mesh, 3 runs (108 to 109 atoms): 557 to 730 s each on 16 vCPUs (AMD EPYC).", "a search for forms and paths with the learned potential PET-MAD-S 1.6, which only proposes structures (109 atoms): 1,426 s on 8 vCPUs (AMD EPYC).", "a search for forms and paths with the learned potential PET-OMat-S 1.0, which only proposes structures (109 atoms): 397 s on 8 vCPUs (Intel Xeon).", "the choice of the next runs, with any further paths from the learned potential PET-MAD-S 1.6, 3 runs: 2 s each on 4 vCPUs (AMD EPYC, Intel Xeon).", "a r²SCAN single point in VASP, to screen a proposed structure, 3 runs (109 atoms): 758 to 2,596 s each on 16 vCPUs (AMD EPYC).", "a r²SCAN relaxation in VASP, with the guest's force constants (109 atoms): 1,504 s on 32 vCPUs (AMD EPYC).", "a r²SCAN search for a saddle in VASP, with the guest's force constants and a descent to its ends (109 atoms): 3,313 s on 32 vCPUs (AMD EPYC).", "PBEsol single points in VASP, with and without spin, 2 runs (109 atoms): 1,797 to 1,876 s each on 16 vCPUs (AMD EPYC)."]}